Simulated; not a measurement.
{"formula": "RaPb2O2Te", "space_group": "P2_1/m", "property": "relaxed structure and formation energy", "method": {"name": "r²SCAN+rVV10", "program": "dft", "known_error": "On compounds with a large volume per atom in our tests, it missed measured formation enthalpies by 0.06 eV per atom and volumes by 1.7% on average."}, "notes": ["The values with spin–orbit coupling rest on a further run, with no atom moved. All the others leave it out. In our tests on four compounds of Pb, formation energies lay 0.12 eV per atom below measured enthalpies on average without the coupling, and 0.03 below with it.", "The hull is built from a list of measured and predicted phases of these elements, in the same method. Most of those were relaxed by a learned potential and then loosely by DFT, which in a few left the potential's cell as it was.", "Without spin–orbit coupling, which lowers free atoms of Tl, Pb, Bi and Po, the cohesive energy is too high.", "A label such as Pb1 counts that element's sites, in the structure's order.", "The formation energy is relative to bcc Ra, fcc Pb, O₂ molecules and trigonal Te.", "Our list of phases has no other structure of this formula, so none was compared.", "Nearly all the compounds of Ra from which the hull is built are copies of like elements' compounds, so a missing competing phase is likelier than usual.", "Radium has no stable isotope, so this crystal is radioactive.", "Without spin–orbit coupling, the gap in r²SCAN+rVV10 of a compound of Pb, Bi or Po can be far wider than the real one, as it is in PbTe and Bi₂Te₃.", "With spin–orbit coupling a gap in r²SCAN+rVV10 is usually too narrow, so it needn't be nearer the real one than the gap without."], "values": {"formation_energy_eV_per_atom": -1.574, "energy_above_hull_meV_per_atom": 0, "cohesive_energy_eV_per_atom": 4.25, "band_gap_eV": 1.82, "gap_is_direct": false, "least_direct_gap_eV": 2.01, "density_g_per_cm3": 8.11, "volume_Å3_per_atom": 27.3, "magnetic_order": "none", "formation_energy_with_spin_orbit_eV_per_atom": -1.51, "band_gap_with_spin_orbit_eV": 1.63, "least_direct_gap_with_spin_orbit_eV": 1.83, "dimensions_of_bonding": 3, "is_polar": false, "nearest_neighbours_Å": {"Pb–O": 2.19, "Ra–O": 2.72, "Pb–Te": 3.1}, "neighbours": {"Ra": "4 O (2 at 2.72 and 2 at 2.73 Å), 3 Pb (1 at 3.76, 1 at 3.81 and 1 at 3.88 Å) and 3 Te (2 at 3.79 and 1 at 3.81 Å)", "Pb1": "2 O at 2.19 Å (91° apart) and 1 Te at 3.10 Å [PbO₂Te trigonal pyramid]", "Pb2": "2 O at 2.23 Å (87° apart) and 1 Te at 3.13 Å [PbO₂Te trigonal pyramid]", "O": "2 Pb at 2.19 and 2.23 Å (118° apart) and 2 Ra at 2.72 and 2.73 Å", "Te": "2 Pb at 3.10 and 3.13 Å (87° apart) and 3 Ra (2 at 3.79 and 1 at 3.81 Å)"}, "shortest_distances_of_other_pairs_Å": {"Pb–Pb": 3.77}, "lowest_mixture_of_other_formulas": [{"formula": "RaPb3O4", "space_group": "P-62c", "share_of_atoms": 0.444, "formation_energy_eV_per_atom": -1.689, "structure_is_by_analogy": true}, {"formula": "RaPbOTe", "space_group": "Pnma", "share_of_atoms": 0.444, "formation_energy_eV_per_atom": -1.705, "structure_is_by_analogy": true}, {"formula": "PbTe", "space_group": "Fm-3m", "share_of_atoms": 0.111, "formation_energy_eV_per_atom": -0.489, "structure_is_from": "the Materials Project"}], "energy_above_that_mixture_meV_per_atom": -11}, "structure": {"cell": {"a": 7.271, "b": 6.204, "c": 7.47, "beta": 103.5}, "sites": [["Ra", "2e", 0.1795, 0.25, 0.4331], ["Pb", "2e", 0.0955, 0.25, 0.9104], ["Pb", "2e", 0.6457, 0.25, 0.193], ["O", "4f", 0.1289, 0.5033, 0.7155], ["Te", "2e", 0.6581, 0.25, 0.7771]], "relaxed_in": "r²SCAN+rVV10", "before_relaxation": {"source": "a guess, made by putting other elements into another crystal's structure, with its cell estimated from like compounds, by learned potentials and a fit to DFT's volumes", "space_group": "P2_1/m", "cell": {"a": 7.535, "b": 6.289, "c": 7.729, "beta": 105.24}, "sites": [["Ra", "2e", 0.176, 0.25, 0.439], ["Pb", "2e", 0.0977, 0.25, 0.9057], ["Pb", "2e", 0.6581, 0.25, 0.1984], ["O", "4f", 0.1234, 0.5007, 0.7105], ["Te", "2e", 0.6716, 0.25, 0.8018]]}}, "notes_on_the_results": {"notes": ["DFT reaches this structure both by itself and after a learned potential has taken the relaxation's first steps. No distortion of lower symmetry was looked for, except any that an order of spins or orbitals brings, so the crystal may be unstable against one.", "Through its 4 O and 3 Te, Ra shares edges with 4 Ra and 4 Pb, and corners with 2 Ra and 6 Pb. Through its 2 O and 1 Te, Pb1 shares edges with 3 Ra, and corners with 1 Ra and 3 Pb (Pb–O/Te–Pb 87 to 118°). Through its 2 O and 1 Te, Pb2 shares an edge with 1 Ra, and corners with 5 Ra and 3 Pb (Pb–O/Te–Pb 87 to 118°).", "The relaxed crystal is itself among the listed phases, one built by analogy with a form of BaPb₂O₂Te.", "No moments survive from a start with parallel spins.", "The band gap is indirect, from the zone-boundary point k = (0, 0.5, 0.5) to a point near k = (0.3, 0, −0.57). The least direct gap lies at a point near k = (0.31, 0, −0.56). Here k is in the reciprocal axes of the conventional cell."]}, "run_times": {"relaxation_and_ground_state": ["The learned potential PET-MAD, first guess at the structure, which DFT may not use (12 atoms): 11 s on 4 vCPUs (Intel Xeon).", "r²SCAN+rVV10 single point, 3 runs (12 atoms): from 46 s (24 k-points) to 97 s (30 k-points, spin-polarised) on 4 vCPUs (Intel Xeon), summing to 3.9 min.", "r²SCAN+rVV10 single point (12 atoms, 120 k-points): 21 s on 16 vCPUs (Intel Xeon).", "r²SCAN+rVV10 relaxation, 2 runs (12 atoms): 63 s (24 k-points, 7 steps) and 2.6 min (30 k-points, 12 steps) on 16 vCPUs (Intel Xeon).", "r²SCAN+rVV10 single point with band energies, 2 runs (12 atoms, 36 k-points): 8 s (bands at 50 k-points) and 27 s (bands at 93 k-points) on 16 vCPUs.", "r²SCAN+rVV10 single point with band energies (12 atoms, 36 k-points, bands at 11 k-points): 48 s on 4 vCPUs (Intel Xeon).", "r²SCAN+rVV10+SOC single point with band energies, 2 runs (12 atoms, 24 k-points): 33 s (bands at 15 k-points) and 6.0 min (with a search for the band edges over many further k-points) on 16 vCPUs (AMD EPYC).", "Together these used 3.3 vCPU-hours."]}}